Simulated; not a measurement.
{"formula": "Y2Fe17N3", "space_group": "P6_3/mmc", "property": "Bader charges", "method": {"name": "r²SCAN, with Bader's analysis of the density", "program": "our DFT code", "known_error": "In our tests on over 100 crystals, our DFT code's and VASP's mean charges of an element differed by 0.01 e in the median, and by about 0.3 e at most, in perchlorates, where our DFT code's match a calculation with all the electrons."}, "notes": ["Sites are numbered by element in the order of the structure's list, and are given only where an element's atoms differ by 0.05 e or more.", "A Bader charge is not an oxidation state: in a salt it's usually smaller, and in an alloy it also counts how the atoms share the space.", "Our own script averages the atoms' charges, and gives any maximum of the density on a bond between two like atoms of a non-metal or metalloid to those atoms.", "Electrons between the atoms, as in an electride, count as an atom's unless the density has a maximum there.", "The remaining notes are on the crystal's structure and ground state.", "r²SCAN can give a metal moments that are too large, or that the real one lacks, and can choose the wrong order.", "r²SCAN puts the magnetic metals Cr, Fe and Co too low in energy beside many of their compounds, so this crystal's energy above the hull may be too high."], "structure": {"cell": {"a": 8.673, "c": 8.404}, "sites": [["Y", "2b", 0, 0, 0.25], ["Y", "2c", "1/3", "2/3", 0.25], ["Fe", "4f", "1/3", "2/3", 0.6076], ["Fe", "6g", 0.5, 0, 0], ["Fe", "12j", 0.3818, 0.0522, 0.25], ["Fe", "12k", 0.1697, 0.3394, 0.0203], ["N", "6h", 0.1634, 0.3268, 0.25]], "relaxed_in": "r²SCAN", "starting_structure": "a calculated one from the Materials Cloud three-dimensional crystals database, as copied in the data set Massive Atomic Diversity"}, "values": {"mean_charges_e": {"Y": 1.79, "Fe": 0.06, "N": -1.53}, "charges_of_unlike_sites_e": {"Fe1": 0.05, "Fe2": -0.15, "Fe3": 0.13, "Fe4": 0.1}, "mean_basin_volumes_Å3": {"Y": 14.2, "Fe": 12.6, "N": 10.3}}, "ground_state": {"method": "r²SCAN", "program": "our DFT code", "energy_above_hull_meV_per_atom": 114, "magnetic_order": "ferromagnetic"}, "run_times": {"this_property": ["Our DFT code, r²SCAN single point with Bader charges (44 atoms, 6×6×6 k-mesh, spin-polarised): 2.0 min on 16 vCPUs (AMD EPYC)."]}}